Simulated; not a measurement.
{"property": "binding energies and charge levels of a defect pair", "host": "zinc-blende GaAs", "formula": "GaAs", "space_group": "F-43m", "defect": "Mg on a site of Ga next to Si on a site of Ga", "symbol": "Mg_Ga–Si_Ga", "method": "The defects' values and the gaps are calculated by DFT, and not measured. The main ones are the hybrid HSE06's, with r²SCAN's beside them where those were obtained. The program is the DFT code, a plane-wave PAW code, at 420 eV, with one mean-value k-point in each supercell. In every functional the cell is held at r²SCAN's lattice, and the host's sites and the distances between them are r²SCAN's. At each charge r²SCAN relaxed many starts in the small cell (sites, bonds made or broken, spins and random moves), and the best of those in the main cell. HSE06 then relaxed the best few at the charges that might be stable, with further starts where a carrier might settle on one atom. In the main cell the lowest states' energies add r²SCAN's change from that k-point to a 2×2×2 mesh. Charged cells have Kumagai and Oba's correction (Phys. Rev. B 89, 195205), by our own code, with the static permittivity. Band edges are the perfect crystal's in the same functional, a hybrid's from a coarse mesh plus r²SCAN's change to a fine one, and they aren't shifted to the measured gap. As a check of the size, r²SCAN's lowest structures were relaxed again in the large cell. There is no spin–orbit coupling, dispersion term or vibrational energy. Each run's spin is collinear and fixed. Open shells with no net spin were tried only on dangling bonds in a covalent crystal, or where some moments had turned over by themselves. Holes on separate anions were mostly tried only with parallel spins, so their net spin is undecided.", "known_error": "Against 60 measured levels of pairs, most of them in Si and none a deep one in an oxide, this method's HSE06 missed by 0.09 eV on average and by at most 0.42, so close levels or spins may be in the wrong order, and 14 of the 60 came out metastable or at or beyond a band's edge. Against 18 measured binding energies HSE06 missed by 0.21 eV on average and by at most 0.74, nearly always binding too strongly. Other functionals' values weren't checked against measurements. Levels in wide-gap oxides and nitrides are probably less sure, since they move with the share of exact exchange. The large cell moved about 95% of r²SCAN's levels and bindings by 0.09 eV or less, though it tends to move a layered host's further. Searching 61 defects again, with three times the random moves, found a lower state in HSE06 for 5 of them, by 0.2 to 0.5 eV, and at 7 of 183 stable charges.", "definitions": "The two parts are nearest neighbours of their kinds of site, and an interstitial lies beside its partner or on an atom beside it. A binding energy is the separate parts' energy less the pair's, so it's positive where they attract. At a fixed charge the parts share it in the cheapest way that their counted states allow, which may leave a hole (h⁺) or an electron (e⁻) to the crystal. At a given Fermi level each has its own stable charge, and electrons come and go at that level. A neutral defect is the lowest of its neutral state and its charged ones with their carriers given to the crystal, at the band's edge or self-trapped. Each charge has the lowest sites, shape and spin that were found for it, so a level may join states on unlike sites. Levels are thermodynamic. Stable charges, structures and unlabelled values are HSE06's. A level at or just beyond an edge is of a localised state, and may lie inside the real gap, above all where HSE06's is too narrow. Another functional's values are for the same charges, from its own valence band, and may lie outside its own gap. They're left out where no such state was obtained in it, or its lowest isn't counted. A state isn't counted if a carrier has over 30% of its weight spread on the far half of the atoms, so shallow, hydrogen-like levels are missing, and such a donor or acceptor shows as charged across the gap. Nor is one in which the host breaks down at an extreme charge, by joining its anions with more holes than the parts bring or by further atoms leaving their sites, though most that have a milder charge's shape do count, as do most pairs with v_O at +2. Such states weren't searched in full. A state's energy is its cell's less the perfect cell's, with its electrons exchanged at the valence band's top and no reservoir for its atoms. Its nearest atoms are in Å from its middle. An atom's moment is the spin in its share of the cell, which can be a neighbour's dangling bond's. A small v is a vacancy.", "notes_with_values_in_HSE06_unless_they_name_another_method": [], "band_gap_eV": {"HSE06": 1.35, "r2SCAN": 0.96}, "binding_energies": {"at_fixed_charge": [{"reaction": "Mg_Ga(-1) + Si_Ga(+1) → Mg_Ga–Si_Ga(0)", "binding_eV": {"HSE06": 0.32, "r2SCAN": 0.31, "r2SCAN_in_the_large_cell": 0.3}}], "by_fermi_level_in_HSE06": [{"fermi_level": "the valence band's top", "reaction": "Mg_Ga(-1) + Si_Ga(+1) → Mg_Ga–Si_Ga(0)", "binding_eV": {"HSE06": 0.32}}, {"fermi_level": "mid-gap", "reaction": "Mg_Ga(-1) + Si_Ga(+1) → Mg_Ga–Si_Ga(0)", "binding_eV": {"HSE06": 0.32}}, {"fermi_level": "the conduction band's bottom", "reaction": "Mg_Ga(-1) + Si_Ga(+1) → Mg_Ga–Si_Ga(0)", "binding_eV": {"HSE06": 0.32}}], "between_neutral_defects_in_HSE06": {"binding_eV": {"HSE06": 1.67}, "with_their_carriers_in_the_crystal": ["Mg_Ga(-1)", "Si_Ga(+1)"]}, "further_apart_in_r2SCAN": {"charge": 0, "about": "Some pairings beyond nearest neighbours, on the nearest pair's kinds of site, each relaxed once at its spin, with no search. A negative energy means that it's bound more strongly.", "pairings": [{"sites_apart_Å": 5.67, "energy_above_the_nearest_pair_eV": {"r2SCAN": 0.11}}]}}, "stable_charges_in_HSE06": [0], "charge_transition_levels": [], "parts_alone": {"Mg_Ga": {"stable_charges_in_HSE06": [-1], "charge_transition_levels": []}, "Si_Ga": {"stable_charges_in_HSE06": [1], "charge_transition_levels": []}}, "states": [{"method": "HSE06, with r²SCAN's change to the finer mesh in its energy", "charge": 0, "stable_for_fermi_levels_eV": [0.0, 1.35], "net_spin_μB": 0, "structure": "One Si lies on a 4-fold site of Ga, with 4 As at 2.35 to 2.40 Å. One Mg lies on a 4-fold site of Ga, with 4 As at 2.53 to 2.57 Å. Those two atoms are 4.03 Å apart.", "energy_eV": {"HSE06": 5007.282}, "of_which_Kumagai_Oba_correction_eV": 0, "nearest_atoms": ["Si -1.43 1.43 -0.02", "Mg 1.43 -1.43 0.02", "As -0.09 0.08 -1.41", "As -2.81 2.81 -1.37", "As -2.78 0.03 1.38", "As -0.03 2.78 1.38", "As -0.03 -2.90 1.46", "As 2.90 0.03 1.46", "As 2.88 -2.88 -1.46"]}], "search": {"charges_tried": [-2, -1, 0, 1, 2], "r2SCAN_relaxations_in_the_small_cell": 224, "r2SCAN_relaxations_in_the_main_cell": 11, "HSE06_relaxations": 1}, "host_crystal": {"lattice": "relaxed in r²SCAN", "primitive_cell_Å": ["2.8335 -2.8335 0.0000", "-2.8335 0.0000 -2.8333", "2.8335 2.8335 0.0000"], "atoms_Å": ["Ga 0.0000 0.0000 0.0000", "As 1.4167 -1.4167 -1.4167"], "static_permittivity_in_r2SCAN_xx_yy_zz": [13.6, 13.6, 13.6], "supercells": {"small": {"atoms": 64, "nearest_image_Å": 11.3}, "main": {"atoms": 216, "nearest_image_Å": 17.0, "matrix": [[3, 6, 3], [3, 0, 3], [3, 0, -3]], "k_point": [0.23, -0.23, -0.25]}, "large": {"atoms": 440, "nearest_image_Å": 23.7}}}, "run_times": ["search of many r²SCAN relaxations, four at a time, in the small cell, 9 runs (64 atoms): 618 to 1,909 s each on 16 vCPUs (AMD EPYC, Intel Xeon).", "r²SCAN relaxation, in the main cell: 72 s on 32 vCPUs (AMD EPYC).", "r²SCAN relaxation, in the main cell, 12 runs: 7 to 19 s each on one H100.", "HSE06 band edges, in the primitive cell (2 atoms): 15 s on 32 vCPUs (AMD EPYC).", "r²SCAN band edges, in the primitive cell, 2 runs (2 atoms): 6 to 25 s each on 32 vCPUs (AMD EPYC).", "HSE06 relaxation, in the main cell, 2 runs: 16 to 20 s each on one H100.", "r²SCAN single point, in the main cell on 2×2×2 k-points: 273 s on 32 vCPUs (AMD EPYC).", "r²SCAN single point, in the main cell on 2×2×2 k-points, 5 runs: 11 to 13 s each on one H100.", "r²SCAN single point, in the main cell: 6 s on one H100.", "r²SCAN relaxation, in the large cell, 2 runs: 14 to 17 s each on one H100."]}